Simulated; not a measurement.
{"series": "Ions by the loss of Cp from MCp3, in the gas", "what_changes": "the central atom, M", "about": "These values are gathered from the members' own records, and the series may have further members that aren't given here. A pair of members is compared in the methods that have both. The methods disagree on it if two put it in opposite orders, each by more than any stated margin, and it's otherwise too close to tell if one is within that margin. Signs are counted likewise. A percentage is null where the mean size is within the margin. Agreement between methods doesn't show that they're right.", "quantities": [{"quantity": "the threshold at 0 K of dissociative attachment, with the electron on what is lost, in eV", "methods_and_checks": ["A threshold is the least energy that an electron has to bring for the parts at rest, with no barrier or resonance calculated, and a negative one means that the step gives out energy. Single points in PySCF, in a triple-zeta basis with diffuse functions (quadruple zeta for CCSD(T)), on ωB97X-D3(BJ) structures, with a shared spin–orbit shift and, unless the value is vertical, zero-point energy. A member may never have been made. Each ion has the lowest form that any start reached. Other isomers weren't searched for, and may lie lower. Thresholds of attachment aren't checked against measurements."], "members": [{"member": "e⁻ + ScCp3 → ScCp2 + Cp⁻", "ωB97M-V": 1.21, "PBE0-D3(BJ)": 1.17, "r²SCAN-D4": 1.24, "B2GP-PLYP-D3(BJ)": 1.45}, {"member": "e⁻ + YCp3 → YCp2 + Cp⁻", "ωB97M-V": 2.39, "PBE0-D3(BJ)": 2.21, "r²SCAN-D4": 2.2, "B2GP-PLYP-D3(BJ)": 2.41}, {"member": "e⁻ + LaCp3 → LaCp2 + Cp⁻", "ωB97M-V": 2.6, "PBE0-D3(BJ)": 2.36, "r²SCAN-D4": 2.28, "B2GP-PLYP-D3(BJ)": 2.59}, {"member": "e⁻ + GaCp3 → GaCp2 + Cp⁻", "ωB97M-V": 0.74, "PBE0-D3(BJ)": 0.76, "r²SCAN-D4": 0.71, "B2GP-PLYP-D3(BJ)": 0.88}, {"member": "e⁻ + InCp3 → InCp2 + Cp⁻", "ωB97M-V": 0.32, "PBE0-D3(BJ)": 0.28, "r²SCAN-D4": 0.22, "B2GP-PLYP-D3(BJ)": 0.38}], "agreement": {"margin": 0.05, "all methods": {"on_each_member's_sign": {"agree": 5, "disagree": 0}, "on_each_pair's_order": {"agree": 10, "disagree": 0}}, "PBE0-D3(BJ) against ωB97M-V": {"on_each_member's_sign": {"agree": 5, "disagree": 0}, "on_each_pair's_order": {"agree": 10, "disagree": 0}, "mean_difference": -0.096, "mean_absolute_difference_as_percent_of_the_mean_size": 7.2, "mean_absolute_difference_in_changes_between_members_as_percent_of_their_mean_size": 10.6}, "r²SCAN-D4 against ωB97M-V": {"on_each_member's_sign": {"agree": 5, "disagree": 0}, "on_each_pair's_order": {"agree": 10, "disagree": 0}, "mean_difference": -0.122, "mean_absolute_difference_as_percent_of_the_mean_size": 9.2, "mean_absolute_difference_in_changes_between_members_as_percent_of_their_mean_size": 13.8}, "B2GP-PLYP-D3(BJ) against ωB97M-V": {"on_each_member's_sign": {"agree": 5, "disagree": 0}, "on_each_pair's_order": {"agree": 10, "disagree": 0}, "mean_difference": 0.09, "mean_absolute_difference_as_percent_of_the_mean_size": 6.5, "mean_absolute_difference_in_changes_between_members_as_percent_of_their_mean_size": 10.0}}}, {"quantity": "the threshold at 0 K of dissociative ionisation, in eV", "methods_and_checks": ["A threshold is the least energy that an electron has to bring for the parts at rest, with no barrier or resonance calculated, and a negative one means that the step gives out energy. Single points in PySCF, in a triple-zeta basis with diffuse functions (quadruple zeta for CCSD(T)), on ωB97X-D3(BJ) structures, with a shared spin–orbit shift and, unless the value is vertical, zero-point energy. A member may never have been made. Each ion has the lowest form that any start reached. Other isomers weren't searched for, and may lie lower. The check that follows covers only the members that are marked as within it. On 16 measured thresholds of dissociative ionisation (of halomethanes, three hydrides and three carbonyls), ωB97M-V is off by a mean of 0.25 eV (2.1%), which passes the limit of 3% that was set beforehand, as do its trends."], "members": [{"member": "e⁻ + ScCp3 → ScCp2⁺ + Cp + 2 e⁻", "ωB97M-V": 8.18, "PBE0-D3(BJ)": 8.07, "r²SCAN-D4": 8.11, "B2GP-PLYP-D3(BJ)": 8.33}, {"member": "e⁻ + YCp3 → YCp2⁺ + Cp + 2 e⁻", "ωB97M-V": 8.84, "PBE0-D3(BJ)": 8.66, "r²SCAN-D4": 8.67, "B2GP-PLYP-D3(BJ)": 8.96}, {"member": "e⁻ + LaCp3 → LaCp2⁺ + Cp + 2 e⁻", "ωB97M-V": 8.91, "PBE0-D3(BJ)": 8.7, "r²SCAN-D4": 8.68, "B2GP-PLYP-D3(BJ)": 9.02}, {"member": "e⁻ + GaCp3 → GaCp2⁺ + Cp + 2 e⁻", "ωB97M-V": 8.21, "PBE0-D3(BJ)": 8.24, "r²SCAN-D4": 8.28, "B2GP-PLYP-D3(BJ)": 8.43}, {"member": "e⁻ + InCp3 → InCp2⁺ (rearranged) + Cp + 2 e⁻", "note": "InCp2⁺ has 1 stretched or broken In–C bond (3.53 Å). So this value isn't comparable with an intact ion's.", "ωB97M-V": 8.24, "PBE0-D3(BJ)": 8.24, "r²SCAN-D4": 8.28, "B2GP-PLYP-D3(BJ)": 8.42}], "agreement": {"margin": 0.05, "all methods": {"on_each_member's_sign": {"agree": 5, "disagree": 0}, "on_each_pair's_order": {"agree": 7, "disagree": 0, "too_close_to_tell": 3}}, "PBE0-D3(BJ) against ωB97M-V": {"on_each_member's_sign": {"agree": 5, "disagree": 0}, "on_each_pair's_order": {"agree": 7, "disagree": 0, "too_close_to_tell": 3}, "mean_difference": -0.094, "mean_absolute_difference_as_percent_of_the_mean_size": 1.3, "mean_absolute_difference_in_changes_between_members_as_percent_of_their_mean_size": 31.6}, "r²SCAN-D4 against ωB97M-V": {"on_each_member's_sign": {"agree": 5, "disagree": 0}, "on_each_pair's_order": {"agree": 7, "disagree": 0, "too_close_to_tell": 3}, "mean_difference": -0.072, "mean_absolute_difference_as_percent_of_the_mean_size": 1.4, "mean_absolute_difference_in_changes_between_members_as_percent_of_their_mean_size": 38.8}, "B2GP-PLYP-D3(BJ) against ωB97M-V": {"on_each_member's_sign": {"agree": 5, "disagree": 0}, "on_each_pair's_order": {"agree": 8, "disagree": 0, "too_close_to_tell": 2}, "mean_difference": 0.156, "mean_absolute_difference_as_percent_of_the_mean_size": 1.8, "mean_absolute_difference_in_changes_between_members_as_percent_of_their_mean_size": 13.4}}}, {"quantity": "the threshold at 0 K of dissociative attachment, with the electron on what remains, in eV", "methods_and_checks": ["A threshold is the least energy that an electron has to bring for the parts at rest, with no barrier or resonance calculated, and a negative one means that the step gives out energy. Single points in PySCF, in a triple-zeta basis with diffuse functions (quadruple zeta for CCSD(T)), on ωB97X-D3(BJ) structures, with a shared spin–orbit shift and, unless the value is vertical, zero-point energy. A member may never have been made. Each ion has the lowest form that any start reached. Other isomers weren't searched for, and may lie lower. Thresholds of attachment aren't checked against measurements."], "members": [{"member": "e⁻ + ScCp3 → ScCp2⁻ + Cp", "note": "The singlet of ScCp2⁻ lies too close to its triplet to be sure of its spin.", "ωB97M-V": 3.14, "PBE0-D3(BJ)": 2.82, "r²SCAN-D4": 2.71, "B2GP-PLYP-D3(BJ)": 3.35}, {"member": "e⁻ + YCp3 → YCp2⁻ + Cp", "note": "In ωB97M-V, YCp2⁻ is a mixture of spins (⟨S²⟩ is 0.22, against 0.00 for a pure singlet), and no energy is corrected for that.", "ωB97M-V": 3.86, "PBE0-D3(BJ)": 3.56, "r²SCAN-D4": 3.41, "B2GP-PLYP-D3(BJ)": 3.92}, {"member": "e⁻ + LaCp3 → LaCp2⁻ + Cp", "note": "The triplet of LaCp2⁻ lies too close to its singlet to be sure of its spin. In ωB97M-V, LaCp2⁻ is a mixture of spins (⟨S²⟩ is 0.59, against 0.00 for a pure singlet), and no energy is corrected for that.", "ωB97M-V": 4.0, "PBE0-D3(BJ)": 3.61, "r²SCAN-D4": 3.45, "B2GP-PLYP-D3(BJ)": 3.99}, {"member": "e⁻ + GaCp3 → GaCp2⁻ (rearranged) + Cp", "note": "GaCp2⁻ has 1 stretched or broken Ga–C bond (2.86 Å). So this value isn't comparable with an intact ion's.", "ωB97M-V": -0.26, "PBE0-D3(BJ)": -0.17, "r²SCAN-D4": -0.1, "B2GP-PLYP-D3(BJ)": -0.1}, {"member": "e⁻ + InCp3 → InCp2⁻ + Cp", "ωB97M-V": -0.85, "PBE0-D3(BJ)": -0.82, "r²SCAN-D4": -0.84, "B2GP-PLYP-D3(BJ)": -0.83}], "agreement": {"margin": 0.05, "all methods": {"on_each_member's_sign": {"agree": 5, "disagree": 0}, "on_each_pair's_order": {"agree": 9, "disagree": 0, "too_close_to_tell": 1}}, "PBE0-D3(BJ) against ωB97M-V": {"on_each_member's_sign": {"agree": 5, "disagree": 0}, "on_each_pair's_order": {"agree": 9, "disagree": 0, "too_close_to_tell": 1}, "mean_difference": -0.178, "mean_absolute_difference_as_percent_of_the_mean_size": 9.3, "mean_absolute_difference_in_changes_between_members_as_percent_of_their_mean_size": 9.5}, "r²SCAN-D4 against ωB97M-V": {"on_each_member's_sign": {"agree": 5, "disagree": 0}, "on_each_pair's_order": {"agree": 9, "disagree": 0, "too_close_to_tell": 1}, "mean_difference": -0.252, "mean_absolute_difference_as_percent_of_the_mean_size": 13.2, "mean_absolute_difference_in_changes_between_members_as_percent_of_their_mean_size": 13.6}, "B2GP-PLYP-D3(BJ) against ωB97M-V": {"on_each_member's_sign": {"agree": 5, "disagree": 0}, "on_each_pair's_order": {"agree": 10, "disagree": 0}, "mean_difference": 0.088, "mean_absolute_difference_as_percent_of_the_mean_size": 3.8, "mean_absolute_difference_in_changes_between_members_as_percent_of_their_mean_size": 4.2}}}]}